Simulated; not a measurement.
{"formula": "Nb4NiAs", "space_group": "P4/mcc", "property": "orbital make-up of the electronic states", "method": {"name": "r²SCAN, with Löwdin's projections of the states", "program": "our DFT code", "known_error": "In our tests on 61 crystals, our DFT code and VASP agreed within 0.05 eV on a centre and 1 point on a share nine times in ten, but another choice of orbitals often changes a share by 10 to 60% of itself, and typically moves a centre by 0.1 eV, or by 0.3 for an early metal's d and 0.7 for a metal's p."}, "notes": ["Our DFT code projects the states on free atoms' orbitals, made orthogonal by Löwdin's method, and our own script averages over energy, so counts and shares are approximate.", "A shell's centre is the mean energy of the middle 80% of its filled states, over all its element's atoms, and its marks are the means around their 10% and 90% points. Its count includes its share of the bonds, so a formally empty shell has one too.", "Energies are from the Fermi level, and states are counted down to −12 eV, or −17 for Nb 4d, As 4s and As 4p. A shell may have gaps between its marks, so its centre is a mean and needn't be a level. Weight in a distant band can pull a mark far out, and the centre too.", "Densities of states are of both spins, and are converged to about 5%, except beside narrow peaks and in dips. Those at the Fermi level are averaged over about 0.1 eV, so beside a steep edge they take in its tail.", "The rest of the states lies in shells that aren't named, such as most elements' outer s, or in no orbital, as between the atoms. Most metals' empty p shells aren't projected on, so their neighbours' counts and shares take in part of that weight."], "values": {"filled_shells": {"Nb 4d": {"electrons_per_atom": 4.3, "centre_eV": -2.19, "lower_mark_eV": -4.8, "upper_mark_eV": -0.5}, "Ni 3d": {"electrons_per_atom": 8.7, "centre_eV": -2.89, "lower_mark_eV": -3.8, "upper_mark_eV": -1.3}, "As 4s": {"electrons_per_atom": 1.4, "centre_eV": -12.64, "lower_mark_eV": -14.8, "upper_mark_eV": -6.3}, "As 4p": {"electrons_per_atom": 3.5, "centre_eV": -5.15, "lower_mark_eV": -8.5, "upper_mark_eV": -2.4}}, "states_at_the_fermi_level_per_eV_per_atom": 0.75, "mean_states_per_eV_per_atom_in_ranges_from_the_fermi_level": {"−1.5 to 0 eV": 0.94, "−0.3 to 0 eV": 0.83, "0 to 0.3 eV": 0.84, "0 to 1.5 eV": 0.75}, "shares_at_the_fermi_level_percent": {"Nb 4d": 76, "Ni 3d": 14, "As 4p": 1, "the rest": 8}, "states_at_the_fermi_level_per_eV_per_atom_of_its_element": {"Nb 4d": 0.85, "Ni 3d": 0.64, "As 4s": 0.017, "As 4p": 0.062}}, "structure": {"cell": {"a": 6.224, "c": 5.052}, "sites": [["Nb", "8m", 0.1513, 0.3325, 0], ["Ni", "2a", 0, 0, 0.25], ["As", "2c", 0.5, 0.5, 0.25]], "relaxed_in": "r²SCAN", "starting_structure": "a calculated one from the Alexandria database"}, "ground_state": {"method": "r²SCAN", "program": "our DFT code", "energy_above_hull_meV_per_atom": 82, "magnetic_order": "none"}, "notes_on_the_results": {"notes": ["Within 1.5 eV of the Fermi level the density of states, per eV and atom and averaged over about 0.1 eV, is highest (1.31) at −1.35 eV. Within 1.5 eV of the Fermi level it is lowest (0.51) at +0.80 eV."]}, "run_times": {"this_property": ["Our DFT code, r²SCAN single point with density of states (12 atoms, 252 k-points, 1,573-point k-mesh for the density of states): 13 s on 16 vCPUs (AMD EPYC)."]}}